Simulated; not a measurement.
{"formula": "Na3La2US6", "space_group": "C2/m", "property": "Bader charges", "method": {"name": "r²SCAN, with Bader's analysis of the density", "program": "our DFT code", "known_error": "In our tests on over 100 crystals, our DFT code's and VASP's mean charges of an element differed by 0.01 e in the median, and by about 0.3 e at most, in perchlorates, where our DFT code's match a calculation with all the electrons."}, "notes": ["A Bader charge is not an oxidation state: in a salt it's usually smaller, and in an alloy it also counts how the atoms share the space.", "Our own script averages the atoms' charges, and gives any maximum of the density on a bond between two like atoms of a non-metal or metalloid to those atoms.", "The values leave out spin–orbit coupling.", "The remaining notes are on the crystal's structure and ground state.", "A partly filled 5f shell has several states in r²SCAN, and a calculation can end in one that is up to 0.1 eV per atom above the lowest, with another gap and another ranking of the magnetic orders.", "The ground state's moments on uranium are the spins alone, without the orbital moments that spin–orbit coupling brings. The real moments on uranium, and their order, may be quite different, or they may vanish.", "r²SCAN puts the filled 5f levels of uranium too high and the empty ones too low, so the real gap may be much wider than r²SCAN's.", "With spin–orbit coupling a gap in r²SCAN is usually too narrow, so it needn't be nearer the real one than the gap without.", "r²SCAN can choose the wrong magnetic order, or give one to a crystal that really has none."], "values": {"mean_charges_e": {"Na": 0.87, "La": 1.9, "U": 1.95, "S": -1.39}, "mean_basin_volumes_Å3": {"Na": 9.8, "La": 21.1, "U": 21.6, "S": 34.7}}, "structure": {"cell": {"a": 17.929, "b": 4.183, "c": 8.202, "beta": 101.59}, "sites": [["Na", "2a", 0, 0, 0], ["Na", "4i", 0.3334, 0, 0.6678], ["La", "4i", 0.3342, 0, 0.169], ["U", "2c", 0, 0, 0.5], ["S", "4i", 0.1611, 0, 0.5855], ["S", "4i", 0.1691, 0, 0.0765], ["S", "4i", 0.4985, 0, 0.2642]], "relaxed_in": "r²SCAN", "starting_structure": "a calculated one from the Alexandria database"}, "ground_state": {"method": "r²SCAN", "program": "our DFT code", "energy_above_hull_meV_per_atom": 5, "magnetic_order": "antiferromagnetic"}, "run_times": {"this_property": ["Our DFT code, r²SCAN single point with Bader charges (24 atoms, 96 k-points, spin-polarised): 22 min on 16 vCPUs (Intel Xeon)."]}}